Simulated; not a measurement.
{"material": "amorphous SiO₂/largely crystalline HfO₂ with an oxide layer of 50% Ba and 50% Y", "family": "dipole layers between amorphous silica and largely crystalline hafnia", "design": {"dopant": "Y", "codopant": "Ba", "share": 50}, "added_cations_1e14_per_cm2": {"Ba": 3.63, "Y": 3.63}, "method": "Learned potentials made this structure. NEP89 quenched the two films, and PET-MAD relaxed them, and then, with every mass set to 25 u, melted the middle of the stack at 5000 K, held it at 3200 K for 4.5 ps, cooled it to 1400 K in 9 ps and then to 100 K, and relaxed it. r²SCAN at 500 eV (PAW, Γ point, dipole correction) then relaxed it for up to 12 steps, towards 0.12 eV/Å. Atoms tagged 0 stayed where the potentials put them, and those tagged 2 moved as one body. The undoped stacks' and crystalline oxides' values were calculated beforehand in the DFT code, with the same PAW files. A threshold shift is the vacuum step of a blank, which is the same stack with a layer of HfO₂, less this stack's.", "check_against_measurements": "This method missed its check: for six elements, differences between mean shifts were 0.32 V off, where 0.25 was allowed and predicting no change gives 0.44. That supports a large change's direction, and not its size. The other quantities are unchecked. No measured shift was compared for Ba. Measured with Y alone, in other stacks: −0.14 V for 0.1 nm of its oxide, and −0.22 V for 0.7 nm (Zheng et al., IEEE Transactions on Electron Devices, 2022).", "limits": "There is no silicon channel, gate metal or fixed charge, and the layer was put at the interface by hand. The potentials have no explicit long-range electrostatics. PET-MAD's energies favour large dipoles more than r²SCAN's do, so it probably exaggerates differences between layers. The slab's free faces can set its gap. The melt's height is fixed by an assumed volume for each oxide, which the added thickness mostly repeats.", "note": "This is one small glass. Its step scatters from glass to glass by 0.6 to 1.2 V, depending on the layer, so only the mean of many is a prediction. A state's shares are as the DFT code divides it among the atoms, and another division would give other shares.", "zero_of_the_shifts": "The blank only adds HfO₂ to HfO₂, which should shift nothing, yet its vacuum step lies 0.26 ± 0.05 V from that of the stack with no layer, for an unknown cause. So the zero of these shifts is unsure by about that much, and those from the blank were mostly more negative than the measured ones.", "threshold_shift_of_all_cells_V": {"mean": -1.091, "standard_error": 0.063, "cells": 128, "mean_from_the_stack_with_no_layer": -0.827}, "r2SCAN": {"vacuum_step_hafnia_less_silica_eV": -1.024, "slab_gap_eV": 4.213, "highest_filled_state_shares": {"Si": 0.0, "O": 0.95, "Hf": 0.04, "Y": 0.0, "Ba": 0.01}, "lowest_empty_state_shares": {"Si": 0.0, "O": 0.42, "Hf": 0.58, "Y": 0.0, "Ba": 0.0}, "threshold_shift_V": -0.484, "largest_force_left_eV_per_angstrom": 0.08, "dopants": {"Ba": {"effective_coordination_number": 5.7, "oxygen_bond_angstrom": 2.724, "share_of_its_oxygens_on_Si": 0.52, "share_of_its_oxygens_on_Hf": 0.52}, "Y": {"effective_coordination_number": 4.83, "oxygen_bond_angstrom": 2.23, "share_of_its_oxygens_on_Si": 0.61, "share_of_its_oxygens_on_Hf": 0.39}}, "Si_O_Si_bridges": 41, "oxygens_on_one_Si": 13, "O_O_bonds": 0}, "structure_from_the_learned_potentials": {"cell_angstrom": [10.5, 10.5, 30.0], "elements": "Si O O O O O O Si O Si O O Si O Si Si O O O O O O O Si O Si Si Si O Si O O Si O Si O O O Si Si O O O O O O Si Si O O O O O O Si Si O O O O O Si Si O O O O Si O Si O Si O Hf Hf O Hf Hf Hf O O Hf Hf O O Hf Hf O Hf O O O O O O O Hf O Hf Hf O O O Hf O O O O O O Hf O O Hf O O O Hf O O O Hf O O O Hf O Hf O O O O O O O Hf Hf O Hf Hf O O O O O O O O O Y Ba Y Ba O Ba Ba O O Y O O Y", "tags": "000101010101000101100110101010011100000101101001111000110010110010111110122221212221221211212122211112212211221111111222222112211121212112212111111111111111111111", "positions_angstrom": [[4.192, 7.309, 6.553], [10.113, 2.678, 7.229], [5.676, 0.878, 5.431], [4.558, 9.48, 15.008], [7.445, 2.252, 6.936], [4.792, 5.951, 10.169], [2.158, 2.069, 6.707], [5.014, 8.706, 12.011], [2.629, 6.923, 6.325], [0.5, 2.822, 12.38], [1.363, 6.406, 8.653], [4.312, 4.746, 12.564], [7.486, 5.762, 8.887], [6.693, 7.176, 8.774], [5.198, 10.013, 6.25], [8.596, 0.266, 10.07], [8.448, 8.192, 6.686], [7.849, 5.203, 10.387], [8.684, 5.845, 12.841], [10.499, 6.681, 6.286], [5.989, 3.708, 5.563], [3.842, 3.313, 10.345], [2.337, 5.325, 10.894], [3.377, 1.341, 7.503], [1.662, 7.822, 10.897], [1.363, 6.176, 7.025], [10.352, 10.418, 12.467], [5.959, 2.256, 6.313], [6.136, 7.955, 12.824], [1.162, 3.162, 7.389], [6.44, 9.789, 7.271], [10.299, 6.065, 10.739], [1.296, 6.38, 10.253], [9.971, 10.5, 10.867], [8.837, 1.728, 7.533], [5.156, 6.067, 6.193], [8.263, 9.516, 9.089], [6.666, 4.734, 7.933], [5.213, 7.354, 9.391], [8.535, 3.849, 17.404], [4.788, 8.552, 5.646], [5.047, 10.391, 12.32], [3.931, 1.446, 14.221], [4.737, 2.256, 7.413], [7.435, 0.265, 11.234], [1.644, 3.34, 8.944], [6.424, 5.077, 6.339], [6.516, 0.97, 12.338], [1.324, 9.729, 12.612], [10.353, 1.459, 12.998], [1.624, 2.252, 11.299], [8.926, 6.031, 8.204], [8.643, 1.626, 9.141], [3.774, 10.405, 6.919], [4.882, 0.193, 14.054], [9.146, 5.184, 11.424], [4.245, 7.67, 8.15], [7.83, 5.786, 5.838], [5.107, 8.588, 10.419], [1.404, 4.589, 6.702], [1.578, 7.203, 13.629], [1.919, 8.224, 12.449], [8.938, 6.659, 6.693], [8.978, 0.225, 6.921], [9.767, 3.687, 11.701], [2.813, 1.052, 9.0], [1.199, 3.656, 13.568], [2.514, 2.429, 9.949], [9.278, 9.581, 13.301], [3.889, 4.836, 11.0], [6.311, 2.495, 12.221], [8.029, 9.513, 7.479], [9.755, 8.184, 18.205], [9.572, 1.525, 24.143], [4.325, 9.358, 23.042], [0.826, 7.919, 24.566], [6.074, 1.523, 24.143], [8.956, 1.231, 20.691], [9.572, 6.774, 24.142], [1.118, 4.381, 20.821], [2.574, 8.242, 22.749], [7.822, 9.361, 23.045], [2.574, 6.771, 24.139], [2.163, 0.084, 18.343], [0.82, 5.479, 24.508], [0.824, 4.108, 23.04], [9.606, 5.004, 20.334], [7.818, 5.481, 24.515], [2.399, 10.192, 20.322], [0.668, 9.41, 21.016], [7.825, 2.673, 24.569], [7.994, 9.561, 20.923], [6.074, 2.994, 22.753], [1.88, 7.924, 16.301], [7.825, 7.922, 24.569], [4.323, 7.92, 24.568], [7.822, 4.111, 23.043], [4.416, 3.825, 20.923], [4.226, 4.845, 17.186], [6.165, 9.943, 19.925], [9.699, 0.202, 19.244], [2.574, 2.991, 22.748], [4.322, 2.67, 24.567], [6.154, 6.443, 20.529], [7.819, 0.232, 24.517], [9.562, 0.272, 22.558], [8.276, 6.742, 20.479], [5.978, 5.295, 18.911], [0.826, 2.67, 24.567], [2.569, 0.267, 22.557], [2.698, 3.389, 19.782], [2.21, 8.264, 19.313], [4.328, 9.832, 20.774], [0.47, 1.668, 18.225], [4.292, 6.949, 20.888], [9.116, 5.074, 18.377], [4.835, 3.562, 15.795], [0.824, 9.358, 23.041], [9.572, 8.246, 22.754], [6.069, 0.271, 22.557], [0.82, 0.229, 24.51], [4.324, 4.109, 23.04], [2.57, 5.517, 22.556], [6.081, 0.046, 18.121], [2.89, 5.343, 18.866], [6.074, 6.771, 24.142], [6.068, 5.52, 22.556], [6.161, 3.279, 19.709], [0.226, 0.155, 16.802], [6.396, 8.029, 19.26], [4.324, 0.228, 24.513], [7.282, 3.056, 18.043], [6.075, 8.244, 22.754], [7.011, 1.473, 20.305], [9.561, 5.521, 22.556], [1.04, 8.995, 17.642], [9.552, 8.307, 20.172], [9.573, 2.995, 22.754], [2.574, 1.522, 24.14], [2.422, 6.535, 20.378], [4.323, 5.478, 24.512], [7.689, 4.213, 20.903], [9.789, 2.779, 19.784], [1.809, 1.632, 20.216], [2.874, 5.262, 15.657], [0.318, 6.728, 20.423], [7.963, 7.895, 15.715], [6.546, 0.556, 13.989], [8.065, 4.81, 16.155], [8.108, 7.872, 13.625], [0.348, 5.582, 15.411], [3.52, 7.432, 15.076], [6.742, 4.214, 13.947], [3.576, 8.298, 12.639], [8.209, 0.052, 16.481], [4.088, 1.133, 16.972], [9.664, 2.754, 16.99], [1.952, 2.954, 17.9], [3.324, 3.597, 14.146], [4.478, 3.085, 18.556], [5.181, 6.464, 16.476], [7.248, 6.73, 17.358]]}, "structure_after_r2SCAN": {"cell_angstrom": [10.5, 10.5, 30.0], "elements": "Si O O O O O O Si O Si O O Si O Si Si O O O O O O O Si O Si Si Si O Si O O Si O Si O O O Si Si O O O O O O Si Si O O O O O O Si Si O O O O O Si Si O O O O Si O Si O Si O Hf Hf O Hf Hf Hf O O Hf Hf O O Hf Hf O Hf O O O O O O O Hf O Hf Hf O O O Hf O O O O O O Hf O O Hf O O O Hf O O O Hf O O O Hf O Hf O O O O O O O Hf Hf O Hf Hf O O O O O O O O O Y Ba Y Ba O Ba Ba O O Y O O Y", "tags": "000101010101000101100110101010011100000101101001111000110010110010111110122221212221221211212122211112212211221111111222222112211121212112212111111111111111111111", "positions_angstrom": [[4.192, 7.309, 6.553], [10.113, 2.678, 7.229], [5.676, 0.878, 5.431], [4.564, 9.72, 14.787], [7.445, 2.252, 6.936], [4.802, 5.966, 10.146], [2.158, 2.069, 6.707], [5.025, 8.856, 11.905], [2.629, 6.923, 6.325], [0.481, 2.889, 12.325], [1.363, 6.406, 8.653], [4.324, 4.827, 12.506], [7.486, 5.762, 8.887], [6.693, 7.176, 8.774], [5.198, 10.013, 6.25], [8.623, 0.269, 10.051], [8.448, 8.192, 6.686], [7.846, 5.222, 10.378], [8.702, 5.852, 12.788], [10.499, 6.681, 6.286], [5.989, 3.708, 5.563], [3.828, 3.353, 10.309], [2.335, 5.391, 10.884], [3.377, 1.341, 7.503], [1.668, 7.93, 10.773], [1.363, 6.176, 7.025], [10.381, 10.503, 12.422], [5.959, 2.256, 6.313], [6.132, 8.115, 12.744], [1.162, 3.162, 7.389], [6.44, 9.789, 7.271], [10.298, 6.15, 10.73], [1.297, 6.446, 10.243], [10.014, 10.532, 10.819], [8.837, 1.728, 7.533], [5.156, 6.067, 6.193], [8.263, 9.516, 9.089], [6.666, 4.734, 7.933], [5.213, 7.354, 9.391], [8.558, 4.126, 17.038], [4.788, 8.552, 5.646], [5.037, 10.548, 12.132], [3.861, 1.671, 13.967], [4.737, 2.256, 7.413], [7.477, 0.242, 11.214], [1.644, 3.34, 8.944], [6.424, 5.077, 6.339], [6.496, 1.137, 12.102], [1.367, 9.852, 12.533], [10.318, 1.539, 12.952], [1.636, 2.284, 11.298], [8.926, 6.031, 8.204], [8.643, 1.626, 9.141], [3.774, 10.405, 6.919], [4.833, 0.439, 13.831], [9.167, 5.21, 11.374], [4.245, 7.67, 8.15], [7.83, 5.786, 5.838], [5.13, 8.653, 10.331], [1.404, 4.589, 6.702], [1.584, 7.282, 13.438], [1.931, 8.347, 12.317], [8.938, 6.659, 6.693], [8.978, 0.225, 6.921], [9.773, 3.706, 11.564], [2.813, 1.052, 9.0], [1.111, 3.791, 13.49], [2.518, 2.436, 9.945], [9.326, 9.652, 13.263], [3.877, 4.87, 10.958], [6.349, 2.628, 11.769], [8.029, 9.513, 7.479], [9.833, 8.492, 17.824], [9.633, 1.833, 23.745], [4.385, 9.667, 22.644], [0.886, 8.228, 24.169], [6.134, 1.832, 23.746], [9.055, 1.533, 20.292], [9.633, 7.083, 23.744], [1.158, 4.667, 20.455], [2.635, 8.55, 22.352], [7.883, 9.67, 22.647], [2.634, 7.079, 23.741], [2.222, 0.402, 17.981], [0.881, 5.787, 24.111], [0.884, 4.416, 22.643], [9.663, 5.288, 19.94], [7.879, 5.789, 24.118], [2.459, 10.49, 19.947], [0.714, 9.718, 20.621], [7.885, 2.982, 24.171], [8.076, 9.854, 20.523], [6.134, 3.302, 22.356], [1.95, 8.192, 15.99], [7.885, 8.231, 24.172], [4.383, 8.228, 24.17], [7.882, 4.419, 22.646], [4.465, 4.155, 20.568], [4.321, 5.091, 16.939], [6.255, 10.245, 19.542], [9.777, 0.523, 18.829], [2.634, 3.3, 22.35], [4.382, 2.978, 24.17], [6.178, 6.754, 20.169], [7.879, 0.54, 24.12], [9.622, 0.58, 22.16], [8.324, 7.025, 20.026], [5.99, 5.571, 18.581], [0.886, 2.978, 24.169], [2.63, 0.575, 22.159], [2.733, 3.666, 19.452], [2.279, 8.572, 18.957], [4.401, 10.186, 20.357], [0.519, 1.969, 17.804], [4.338, 7.291, 20.54], [9.191, 5.367, 17.964], [4.857, 3.755, 15.565], [0.884, 9.666, 22.643], [9.633, 8.554, 22.356], [6.129, 0.579, 22.16], [0.881, 0.537, 24.113], [4.384, 4.417, 22.643], [2.631, 5.825, 22.158], [6.245, 0.338, 17.745], [2.957, 5.624, 18.548], [6.134, 7.08, 23.745], [6.128, 5.828, 22.158], [6.221, 3.551, 19.407], [0.333, 0.462, 16.38], [6.418, 8.321, 18.902], [4.384, 0.537, 24.115], [7.317, 3.368, 17.727], [6.135, 8.553, 22.356], [7.104, 1.763, 19.953], [9.622, 5.829, 22.159], [1.114, 9.311, 17.271], [9.619, 8.586, 19.786], [9.634, 3.304, 22.356], [2.634, 1.83, 23.743], [2.48, 6.842, 20.023], [4.384, 5.786, 24.114], [7.757, 4.512, 20.522], [9.842, 3.095, 19.376], [1.833, 1.924, 19.853], [2.92, 5.511, 15.483], [0.378, 7.014, 20.026], [8.018, 8.127, 15.461], [6.472, 0.908, 13.78], [8.044, 5.076, 15.811], [8.145, 7.919, 13.42], [0.358, 5.848, 15.309], [3.611, 7.613, 14.843], [6.72, 4.215, 13.713], [3.584, 8.44, 12.504], [8.332, 0.229, 16.019], [4.206, 1.368, 16.702], [9.693, 3.051, 16.59], [2.001, 3.273, 17.547], [3.223, 3.796, 14.061], [4.527, 3.313, 18.277], [5.262, 6.691, 16.16], [7.308, 6.975, 17.084]]}, "run_times": ["melt and quench of 2 cells with the learned potential PET-MAD, 64 runs (162 atoms): 2,029 to 4,530 s each on 4 vCPUs (AMD EPYC, Intel Xeon).", "r²SCAN relaxation, 128 runs (162 atoms): 105 to 1,453 s each on 16 vCPUs (AMD EPYC, Intel Xeon).", "HSE06 single point, 4 runs (162 atoms): 361 to 460 s each on 16 vCPUs (AMD EPYC)."]}